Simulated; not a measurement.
{"formula": "Na3LiAg4F8", "space_group": "C2/m", "property": "relaxed structure and formation energy", "method": {"name": "r²SCAN", "program": "dft", "known_error": "On oxides and halides in our tests, it missed measured formation enthalpies by 0.07 eV per atom and volumes by 1% on average. Its competing phases and elements may have used any of our builds. Put on one zero, their energies agreed within 0.13 meV per atom in nine of ten, but about one magnetic run in fifty ended in another state."}, "notes": ["The hull is built from a list of measured and predicted phases of these elements, in the same method. Most of those were relaxed by a learned potential and then loosely by DFT, which in a few left the potential's cell as it was.", "In our tests the cohesive energies of 22 transition metals missed by 0.4 eV per atom on average, and a compound carries its elements' errors in proportion.", "A label such as Na1 counts that element's sites, in the structure's order.", "The formation energy is relative to bcc Na, bcc Li, fcc Ag and F₂ molecules.", "Our list of phases has no other structure of this formula, so none was compared.", "r²SCAN puts Cu's and Ag's filled d levels too high, so such a compound's gap is typically 1 to 2 eV too narrow, and can close."], "caution": "Some of these results are doubtful; see the notes after them.", "values": {"formation_energy_eV_per_atom": -2.057, "energy_above_hull_meV_per_atom": 26, "cohesive_energy_eV_per_atom": 3.51, "band_gap_eV": 1.81, "density_g_per_cm3": 5.37, "volume_Å3_per_atom": 12.74, "magnetic_order": "none", "dimensions_of_bonding": 3, "is_polar": false, "nearest_neighbours_Å": {"Li–F": 2.08, "Na–F": 2.23, "Ag–F": 2.45}, "neighbours": {"Na1 and Na2": "6 F at 2.23 to 2.25 Å [NaF₆ octahedron, angles 84 to 96°]", "Li": "6 F (2 at 2.08 and 4 at 2.16 Å) [LiF₆ octahedron]", "Ag1": "6 F (4 at 2.52 and 2 at 2.64 Å) and 6 Ag at 3.18 Å [AgF₆ octahedron, angles 81 to 99°]", "Ag2 and Ag3": "6 F at 2.45 to 2.49 Å and 6 Ag at 3.18 Å [AgF₆ octahedron, angles 75 to 105°]", "F1": "3 Na (2 at 2.23 and 1 at 2.24 Å) and 3 Ag (2 at 2.45 and 1 at 2.49 Å)", "F2 and F3": "1 Li at 2.08 to 2.16 Å, 2 Na at 2.24 to 2.25 Å and 3 Ag at 2.45 to 2.64 Å"}, "shortest_distances_of_other_pairs_Å": {"Na–Na": 3.18, "Na–Li": 3.18, "Na–Ag": 3.42, "Li–Ag": 3.42}, "lowest_mixture_of_other_formulas": [{"formula": "NaAgF2", "space_group": "P6_3/mmc", "share_of_atoms": 0.75, "formation_energy_eV_per_atom": -2.056, "structure_is_by_analogy": true}, {"formula": "AgF", "space_group": "P6_3/mmc", "share_of_atoms": 0.125, "formation_energy_eV_per_atom": -1.159, "structure_is_from": "our own calculations"}, {"formula": "LiF", "space_group": "Fm-3m", "share_of_atoms": 0.125, "formation_energy_eV_per_atom": -3.171, "structure_is_from": "the Materials Project"}], "energy_above_that_mixture_meV_per_atom": 26}, "structure": {"cell": {"a": 11.002, "b": 6.353, "c": 6.849, "beta": 121.6}, "sites": [["Na", "2a", 0, 0, 0], ["Na", "4e", 0.25, 0.25, 0], ["Li", "2b", 0, 0.5, 0], ["Ag", "2c", 0, 0, 0.5], ["Ag", "2d", 0, 0.5, 0.5], ["Ag", "4f", 0.25, 0.25, 0.5], ["F", "4i", 0.2384, 0, 0.2191], ["F", "4i", 0.2786, 0, 0.7946], ["F", "8j", 0.0106, 0.2589, 0.7871]], "relaxed_in": "r²SCAN", "before_relaxation": {"source": "a calculated one from the Alexandria database", "space_group": "C2/m", "cell": {"a": 11.331, "b": 6.514, "c": 6.869, "beta": 120.62}, "sites": [["Na", "2a", 0, 0, 0], ["Na", "4e", 0.25, 0.25, 0], ["Li", "2b", 0, 0.5, 0], ["Ag", "2c", 0, 0, 0.5], ["Ag", "2d", 0, 0.5, 0.5], ["Ag", "4f", 0.25, 0.25, 0.5], ["F", "4i", 0.2344, 0, 0.2189], ["F", "4i", 0.2879, 0, 0.7997], ["F", "8j", 0.0144, 0.2561, 0.784]]}}, "notes_on_the_results": {"notes": ["DFT reaches this structure both by itself and after a learned potential has taken the relaxation's first steps. No distortion of lower symmetry was looked for, except any that an order of spins or orbitals brings, so the crystal may be unstable against one.", "Through its 6 F, each Na shares edges with 4 Na, 2 Li and 6 Ag, and corners with 6 Ag. Through its 6 F, Li shares edges with 6 Na and 6 Ag, and corners with 6 Ag. Through its 6 F, Ag1 shares edges with 6 Na and 6 Ag, and corners with 6 Li. Through their 6 F, Ag2 and Ag3 each share edges with 4 Na, 2 Li and 6 Ag, and corners with 6 Na.", "The AgF in the mixture lies 20 meV per atom below a measured form, which is in space group Fm-3m (COD 9008598).", "No moments survive from a start with parallel spins.", "Whether the band gap is direct is left open, since the calculated cell is nearly 4 copies of a smaller one, whose bands it folds together."]}, "run_times": {"relaxation_and_ground_state": ["The learned potential PET-MAD, first guess at the structure, which DFT may not use (16 atoms): 15 s on 4 vCPUs (AMD EPYC).", "r²SCAN single point, 2 runs (16 atoms, 48 k-points, spin-polarised): 17 to 18 s each on 4 vCPUs (Intel Xeon).", "r²SCAN relaxation, 2 runs (16 atoms): 11 s (192 k-points, 2 steps) and 14 s (48 k-points, 8 steps) on 16 vCPUs (Intel Xeon).", "r²SCAN relaxation (16 atoms, 3×3×3 k-mesh, 5 steps): 15 s on 4 vCPUs (Intel Xeon).", "r²SCAN single point with band energies (16 atoms, 48 k-points, bands at 86 k-points): 11 s on 16 vCPUs (Intel Xeon).", "r²SCAN single point with band energies (16 atoms, 48 k-points, bands at 21 k-points): 10 s on 4 vCPUs (Intel Xeon).", "Together these used 15 vCPU-minutes."]}}